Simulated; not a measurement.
{"formula": "Cs2In3", "space_group": "I4/mmm", "property": "relaxed structure and formation energy", "method": {"name": "r²SCAN", "program": "dft", "known_error": "On alloys and other crystals with few anions or none in our tests, it missed measured formation enthalpies by 0.05 eV per atom and volumes by 1.5% on average. Its competing phases and elements may have used one too. Put on one zero, their energies agreed within 0.13 meV per atom in nine of ten, but about one magnetic run in fifty ended in another state."}, "notes": ["A learned potential took the relaxation's first steps, and DFT finished it. No distortion of lower symmetry was looked for, except any that an order of spins or orbitals brings, so the crystal may be unstable against one.", "The hull is built from a list of measured and predicted phases of these elements, in the same method. Most of those were relaxed by a learned potential and then loosely by DFT, which in a few left the potential's cell as it was.", "A label such as Cs1 counts that element's sites, in the structure's order.", "The formation energy is relative to bcc Cs and tetragonal In.", "Our list of phases has no other structure of this formula, so none was compared."], "caution": "Some of these results are doubtful; see the notes after them.", "values": {"formation_energy_eV_per_atom": -0.308, "energy_above_hull_meV_per_atom": 0, "cohesive_energy_eV_per_atom": 2.02, "band_gap_eV": 0.0, "states_at_fermi_level_per_eV_per_atom": 0.03, "unenhanced_sommerfeld_coefficient_mJ_per_K2_per_mol_of_atoms": 0.07, "density_g_per_cm3": 4.97, "volume_Å3_per_atom": 40.75, "magnetic_order": "none", "dimensions_of_bonding": 3, "is_polar": false, "nearest_neighbours_Å": {"In–In": 2.86, "Cs–Cs": 3.75, "Cs–In": 3.95}, "neighbours": {"Cs1": "8 In (4 at 3.95 and 4 at 4.43 Å) and 4 Cs at 4.18 Å", "Cs2": "5 Cs (1 at 3.75 and 4 at 4.18 Å) and 9 In (1 at 4.18 and 8 at 4.21 Å)", "In1": "4 In at 3.11 Å and 5 Cs (4 at 3.95 and 1 at 4.18 Å)", "In2": "5 In (1 at 2.86, 2 at 2.91 and 2 at 3.11 Å) and 6 Cs (4 at 4.21 and 2 at 4.43 Å) [1 more In at 4.11 Å]"}, "lowest_mixture_of_other_formulas": [{"formula": "Cs8In11", "space_group": "R-3c", "share_of_atoms": 0.877, "formation_energy_eV_per_atom": -0.293, "structure_is_by_analogy": true}, {"formula": "CsIn3", "space_group": "I-4m2", "share_of_atoms": 0.123, "formation_energy_eV_per_atom": -0.283, "structure_is_from": "the Materials Project"}], "energy_above_that_mixture_meV_per_atom": -16}, "measured": ["Measured on Cs2In3 (I-4m2): volume 39.42 Å³/atom (diffraction)."], "structure": {"cell": {"a": 6.97, "c": 16.777}, "sites": [["Cs", "4d", 0, 0.5, 0.25], ["Cs", "4e", 0, 0, 0.3881], ["In", "4e", 0, 0, 0.1392], ["In", "8i", 0.2949, 0, 0]], "relaxed_in": "r²SCAN", "before_relaxation": {"source": "a calculated one from the Materials Project", "space_group": "I-4m2", "cell": {"a": 6.97, "c": 16.786}, "sites": [["Cs", "2a", 0, 0, 0], ["Cs", "2b", 0, 0, 0.5], ["Cs", "4f", 0, 0.5, 0.1381], ["In", "4f", 0, 0.5, 0.611], ["In", "8i", 0.2049, 0, 0.2465]]}}, "notes_on_the_results": {"notes": ["The states at the Fermi level are averaged over about 0.1 eV. Its bands overlap so little that this average may be what gives it most of them, so they and the Sommerfeld coefficient are only rough.", "The crystal's relaxation began in space group I-4m2 with 10 atoms in the primitive cell, and ended within 0.03 Å of the higher symmetry of space group I4/mmm.", "The relaxed crystal is itself among the listed phases, one from the Materials Project, and the Materials Project or the COD lists a sample in that entry's space group, which needn't be the relaxed crystal's.", "No moments survive from a start with parallel spins.", "Any gap is under 0.05 eV, as the valence and conduction bands touch or nearly do.", "Its bands, in r²SCAN, touch or overlap only slightly, and that functional can close a real gap."]}, "run_times": {"relaxation_and_ground_state": ["r²SCAN single point, 3 runs (10 atoms, 32 k-points): from 8 s (light settings) to 20 s (spin-polarised) on 4 vCPUs (AMD EPYC), summing to 38 s.", "r²SCAN relaxation (10 atoms, 75 k-points, 7 steps): 40 s on 4 vCPUs (AMD EPYC).", "r²SCAN relaxation (10 atoms, 147 k-points, 3 steps): 10 s on 16 vCPUs (AMD EPYC).", "r²SCAN single point with band energies, 3 runs (10 atoms, 75 k-points): from 10 s (bands at 6 k-points) to 20 s (bands at 39 k-points) on 4 vCPUs (AMD EPYC), summing to 43 s.", "r²SCAN single point with band energies (10 atoms, 75 k-points, bands at 185 k-points): 19 s on 16 vCPUs (AMD EPYC).", "Together these used 16 vCPU-minutes."]}}